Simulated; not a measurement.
{"material": "amorphous Co₅₈Nb₁₈Si₁₇Al₇", "nominal_atomic_percent": {"Al": 7.0, "Co": 58.0, "Nb": 18.0, "Si": 17.0}, "how_its_cells_were_made": "The learned potential PET-OMat-S 1.0 cooled 4 melts of about 100 atoms (starting temperature 2100 K) at 23 to 24 K/ps, with its pressure corrected to DFT's, to 45% of their starting temperature, and then to 300 K in a few ps. VASP, in r²SCAN at one k-point, with collinear spin from a ferromagnetic start, then relaxed each glass's atoms and volume at 0 K. So fast a quench leaves more disorder than a real glass has, and the composition may really crystallise or unmix.", "cell": "Number 3 of 4. One cell's values scatter about the glass's.", "atoms_in_the_cell": {"Al": 7, "Co": 57, "Nb": 18, "Si": 17}, "structure": {"method": "A learned potential's quench, relaxed in r²SCAN by VASP.", "cubic_cell_side_angstrom": 10.694, "positions_angstrom": {"Al": [[6.71, 1.76, 4.56], [8.91, 9.32, 2.31], [0.83, 8.21, 6.16], [8.9, 1.54, 7.16], [1.35, 5.26, 9.19], [4.53, 3.36, 7.57], [1.29, 5.58, 6.53]], "Co": [[5.06, 0.32, 10.23], [3.34, 3.97, 9.63], [9.25, 5.14, 1.89], [7.74, 3.66, 0.69], [7.68, 4.53, 3.86], [6.49, 7.7, 5.52], [10.24, 8.99, 4.38], [1.52, 4.04, 4.61], [9.61, 4.73, 9.98], [5.04, 8.54, 7.18], [3.04, 1.21, 6.83], [4.91, 1.23, 2.99], [0.27, 2.18, 3.07], [2.75, 7.64, 7.71], [9.11, 0.08, 9.08], [7.97, 9.34, 4.69], [7.17, 0.09, 2.88], [5.9, 3.37, 2.81], [6.61, 8.16, 2.75], [0.83, 3.02, 9.65], [5.55, 2.77, 9.7], [1.89, 8.64, 4.12], [3.39, 10.65, 1.7], [5.55, 5.24, 9.05], [1.43, 1.54, 0.97], [8.29, 3.2, 5.66], [9.08, 7.65, 6.26], [10.67, 2.68, 5.69], [7.58, 5.64, 6.07], [3.57, 5.03, 5.46], [9.74, 5.08, 5.74], [6.0, 7.34, 0.1], [0.8, 4.78, 2.33], [9.07, 7.03, 9.72], [8.37, 2.58, 2.69], [3.38, 4.01, 2.87], [9.46, 0.8, 1.23], [2.09, 10.06, 10.57], [0.57, 1.44, 7.76], [6.83, 5.74, 1.95], [3.38, 5.56, 7.79], [2.04, 3.33, 7.32], [9.81, 10.08, 6.53], [0.28, 6.5, 4.46], [1.98, 7.6, 10.01], [9.0, 2.41, 9.64], [5.95, 3.86, 5.57], [2.64, 5.83, 1.03], [8.49, 7.27, 1.21], [4.03, 8.61, 3.11], [0.33, 7.3, 8.28], [0.11, 7.61, 2.44], [6.2, 1.68, 6.93], [3.0, 9.55, 6.29], [10.23, 3.72, 7.77], [3.14, 0.07, 4.15], [4.02, 2.24, 0.95]], "Nb": [[6.99, 7.26, 8.26], [10.46, 8.95, 0.06], [0.87, 10.32, 2.52], [7.25, 9.91, 7.08], [3.97, 2.58, 4.97], [2.93, 1.49, 9.39], [2.54, 6.33, 3.46], [8.5, 6.88, 3.88], [5.03, 4.52, 0.81], [5.38, 9.91, 4.68], [6.63, 1.52, 1.0], [4.38, 8.86, 9.54], [9.28, 0.81, 4.24], [7.49, 9.42, 10.43], [5.52, 5.85, 4.05], [1.33, 9.75, 8.28], [7.4, 3.86, 8.06], [1.16, 0.48, 5.4]], "Si": [[2.16, 3.64, 0.84], [0.25, 6.35, 0.53], [7.02, 1.13, 9.01], [0.26, 0.82, 10.0], [5.46, 9.75, 1.55], [4.64, 6.95, 1.8], [3.85, 6.37, 9.94], [2.25, 8.28, 1.47], [5.41, 5.76, 6.77], [4.74, 0.06, 7.71], [10.18, 3.07, 0.97], [9.93, 3.99, 3.84], [7.42, 5.6, 10.37], [9.28, 5.83, 7.82], [3.84, 7.59, 5.4], [2.52, 1.86, 2.9], [9.27, 8.72, 8.32]]}}, "density": {"method": "The volume that VASP's r²SCAN gave after the learned potential's quench.", "known_error": "Against 31 measured amorphous metals it was 3% high on average, and its root-mean-square error in a change was 9%.", "g_per_cm3": 7.74}}